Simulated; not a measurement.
{"formula": "HoIr", "space_group": "Pm-3m", "property": "Mössbauer parameters", "of": {"nucleus": "193Ir"}, "method": {"name": "r²SCAN", "program": "our DFT code", "known_error": "These runs use our DFT code's usual PAW data, as the ground state did."}, "notes": ["The hyperfine field rests on the calculated magnetic order, leaves out its orbital and dipolar parts, which can be as large, and isn't given as a value. It has hardly been tested at this nucleus, and may be several times off.", "Spin–orbit coupling is left out, which can move the gradients at and beside Ir. In our tests it moved some heavy elements' by next to nothing, and Bi's in Bi₂Se₃ by over half.", "The gradients are those of the magnetic state, whose order, uneven filling of the orbitals or slight distortion can give a site a gradient or an asymmetry that the structure's symmetry forbids.", "The remaining notes are on the crystal's structure and ground state.", "Ho is calculated as trivalent, with its 4f electrons held in the core, so their moment and levels are left out. Its PAW file is pslibrary's, regenerated with an added f projector that was set by agreement with VASP.", "The ground state's values with spin–orbit coupling are our DFT code's without it, plus the changes that VASP finds in r²SCAN, since our DFT code can't add it with our PAW files that hold 4f electrons in the core."], "caution": "The crystal's structure or ground state is in some doubt; see the notes after the results.", "values": {"sites": {"Ir": {"isomer_shift_mm_per_s": 1.36, "quadrupole_splitting_mm_per_s": -0.5, "Vzz_1e21_V_per_m2": -3.27, "asymmetry": 0, "Vzz_axis": "along ⟨100⟩", "contact_hyperfine_field_T": null}}}, "structure": {"cell": {"a": 3.387}, "sites": [["Ho", "1a", 0, 0, 0], ["Ir", "1b", 0.5, 0.5, 0.5]], "relaxed_in": "r²SCAN", "starting_structure": "a measured one from the Crystallography Open Database"}, "ground_state": {"method": "r²SCAN", "program": "our DFT code", "energy_above_hull_meV_per_atom": null, "magnetic_order_without_4f_moments": "antiferromagnetic", "kind_of_order_is_decided_in_this_method": false}, "notes_on_the_results": {"notes": ["The parameters are for atoms at rest. Velocities are for the γ ray of 73 keV. The splitting has the sign of eQVzz, for the ground level's tabulated quadrupole moment Q of +751 mb (Stone, IAEA, INDC(NDS)-0833, 2021).", "At Ir the calculation gives a contact hyperfine field of size 59.8 T.", "By Löwdin's projections in our DFT code, Ir's d orbitals hold 8.10 electrons, and dxy + dx²−y² − (dxz + dyz)/2 − dz² is +0.01, with z along the axis of Vzz. These counts move charge from anions to cations, so they compare only between sites with like neighbours, and to about 0.03 electron. A positive imbalance makes Vzz more positive, but uneven p orbitals, which aren't counted, often outweigh it.", "The isomer shift is against Ir metal, from the density at the nucleus by a straight line that is fitted to the measured shifts of 7 sites. So few sites make the known error itself unsure, and five of them are complex ions, which we calculated in salts of our own choice. Any hyperfine field from the 4f moments of Ho is left out.", "The structure's symmetry would allow no gradient at Ir, but the magnetic order, or a distortion too slight to be shown, breaks that symmetry.", "The remaining notes are on the crystal's structure and ground state.", "The magnetic order is undecided, since the lowest states are too close to rank with confidence. DFT often gives a metal weak moments, outside its 4f shells, that the real one lacks, so this one's may not be real.", "In its magnetic order, a distortion strains the crystal by up to 1.0%, which is averaged out in the structure that is given.", "We don't give the energy above the hull, which is in doubt."]}, "run_times": {"this_property": ["Our DFT code, r²SCAN single point with electric field gradients (4 atoms, 12,672 k-points, spin-polarised): 91 s on 16 vCPUs (Intel Xeon).", "Our DFT code, r²SCAN single point with electric field gradients on a coarser k-mesh as a check (4 atoms, 5,202 k-points, spin-polarised): 2.1 min on 4 vCPUs (Intel Xeon).", "Our DFT code, r²SCAN single point (4 atoms, 2,744 k-points, spin-polarised): 31 s on 4 vCPUs (AMD EPYC).", "Together these used 35 vCPU-minutes."]}}